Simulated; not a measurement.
{"fragment": "CH3C(CH2)CH3", "formula": "C4H8", "covered_by": "N*, 20 in the cell, or 14.8 a nm²", "face": "Mo₃Si(110)", "about": "Part of a network of reactions for the thermal atomic layer deposition of Mo3Si on itself. The slab was cut from the crystal at rev-vdW-DF2's lattice (a = 4.891 Å), and is 6.7 Å thick, with its lowest 44% of atoms held and Si outermost. In rev-vdW-DF2 it had the lowest surface energy of 15 endings of 5 low-index faces that aren't polar, each in its smallest cell, at chemical potentials midway between those of the film's equilibria with its two neighbouring solids. In rev-vdW-DF2's tests of this slab with Cl, CO and an adatom, a finer k-mesh than the energies' moved an energy of adsorption by up to 0.008 eV (0.5%), a wider cell (where the site was the same) by 0.005 eV (0.3%), and more held layers by 0.05 eV (3.1%), where the percentages are of those energies' mean size.", "method": "Plane-wave PAW DFT in our DFT code. rev-vdW-DF2 made the structures and vibrations, from starts that learned potentials proposed, and r²SCAN+rVV10, optB88-vdW and RPBE are single points on those structures. optB88-vdW is close kin to rev-vdW-DF2, so their agreement shows little. RPBE has no dispersion, so it binds large fragments too weakly, to the slab and to each other. A star marks what is adsorbed. Energies are electronic, with no zero-point energy unless they say so. PET-MAD ran with D3 dispersion. The slab is Mo48Si24, with its lowest 32 atoms held, in a cell of 1.35 nm² by 25 Å, with a dipole correction. Its k-mesh is 2×2 shifted for structures and 3×3 shifted for energies, which are extrapolated from a Gaussian smearing of 0.2 eV. Each energy had a search for lower electronic states. rev-vdW-DF2's also tested for a magnet, and the other methods have spin only where it found one. In a bond or a structure the slab's atoms are marked (s) and the layer's (l), and z is from the slab's highest atom under the layer alone. Atoms count as bonded within 1.22 times the sum of their covalent radii plus 0.1 Å, and hollows of different stacking aren't told apart. Wavenumbers are with the slab held still, so by the reduced mass the stretch of a bond to one of its atoms is too low, by up to about half where that atom is much the lighter. The layer is held still too, so the stretch of a heavy atom's bond to one of its light atoms can be several times too low. The layer's copies are spectators, and whatever the equation names is added to them. Every structure has that same count, which stay whole on the slab but are arranged anew, and its energy is taken against the layer alone, as its own search arranged it, which needn't be the lowest way. What is added can squeeze the spectators into the rest of a small cell, which can cost more than on a wide face at this coverage. Only a metal atom that is added, bare or in a complex, may bond to spectators, and not if one of its ligands is their like. Any other bond to one counts as another species, and so as another step. Whether such a layer would form, or last at a process's temperature, isn't tested here.", "the_layer_alone_in_rev-vdW-DF2": {"copies_by_their_bonds": {"N to 2 Mo and 2 Si": 5, "N to 1 Mo and 1 Si": 5, "N to 4 Mo": 3, "N to 2 Mo and 1 Si": 2, "N to 4 Mo and 1 Si": 2, "N to 3 Mo and 1 Si": 2, "N to 1 Mo and 2 Si": 1}, "copies_under_a_slab_atom": 4, "it_rebuilds_the_face": "It moves atoms of the slab by up to about 1.5 Å."}, "known_errors": ["Against 9 binding energies of H, O and small molecules on Ru, Rh and Ir, derived from measurements, the mean absolute error was 0.33 eV (29% of the mean size) in rev-vdW-DF2, 0.49 (43%) in r²SCAN+rVV10, 0.33 (29%) in optB88-vdW and 0.29 (25%) in RPBE. In rev-vdW-DF2, all of them were too strong. RPBE's error is mostly that of NH₃ and two alkanes, which it binds too weakly or not at all. In rev-vdW-DF2, 7 differences between them of over 0.2 eV (0.61 on average) were 25% off, and 100% had the right sign. So rev-vdW-DF2 missed our pass mark (0.2 eV and 25%, with differences under 50% off and 85% right in sign). Trends between faces are barely tested. No measured case had a halogen, a precursor or a large ligand, or was on Mo or a compound.", "That check is of clean faces. Among spectators only two values were checked, water's binding among O on Ru and CO's barrier to burning among O on Rh (with 0.44 of a layer, against the measured 0.5), and the mean absolute error was 0.18 eV (20% of the mean size) in rev-vdW-DF2, 0.33 (37%) in r²SCAN+rVV10, 0.18 (21%) in optB88-vdW and 0.27 (30%) in RPBE. These are too few for a pass.", "A lower arrangement may exist. A fragment that is no step's reactant has seldom had such a start.", "Of 161 random states and tops on covered faces, a search twice as long from another seed found one lower by over 0.1 eV for 29 (18%), by 1.12 eV at most, and only a higher one for 25. It found one for 1 of the 2 that had none.", "In 14 random cases with no spin in the narrower cells, VASP's r²SCAN+rVV10 gave the saddles' heights over their two ends within 0.008 eV of this program's on average (1.0% of their mean size), and 0.04 eV at worst."], "search": "The learned potential PET-MAD relaxed 120 starts, and then 64 changes to the lowest. Some were set aside, as two spectators came within bonding distance (50 starts); it bonded to a spectator (3 starts); one of the slab's atoms left its site (2 starts); it broke up (1 start). Another learned potential relaxed the lowest again. DFT relaxed 5 of the proposed structures.", "reaction": "CH3C(CH2)CH3(g) → CH3C(CH2)CH3*", "its_energy_eV": {"covered": {"rev-vdW-DF2": -0.85, "r²SCAN+rVV10": -0.96, "optB88-vdW": -0.92, "RPBE": 0.08, "range": "1.04 eV, 148% of their mean size (0.11 eV without RPBE)", "signs": "differ, but only by RPBE's"}, "clean": {"rev-vdW-DF2": -0.59, "r²SCAN+rVV10": -0.65, "optB88-vdW": -0.66, "RPBE": 0.22}}, "rise_from_the_clean_face_eV": {"rev-vdW-DF2": -0.25, "r²SCAN+rVV10": -0.31, "optB88-vdW": -0.26, "RPBE": -0.14, "range": "0.17 eV, 71% of their mean size (0.06 eV without RPBE)", "signs": "agree"}, "in_rev-vdW-DF2": {"bonded": "C to 1 Si", "bonded_on_the_clean_face": "no bond to the slab", "bonds_to_the_slab_Å": {"C1–Si(s)": [2.21]}, "own_bonds_Å": {"C1–C4": 1.38, "C4–C5": 1.49, "C4–C9": 1.49}, "bader_charge_e": 0.07, "bader_charges_e": {"C1": -0.3, "C4": 0.01, "C5": 0.01, "C9": 0.01}, "work_function_eV": {"the_layer_alone": 5.21, "with_it": 4.43}, "wavenumbers_cm-1": "45 63 99 130 160 203 205 251 393 428 468 800 814 928 940 940 1016 1036 1050 1289 1345 1348 1354 1407 1420 1434 1444 1527 2903 2909 2944 2963 2985 3031 3031 3092", "to_the_nearest_spectators_Å": ["H7–N(l) 2.53", "H2–N(l) 2.53", "H3–N(l) 2.89"], "structure_Å": "C1 0.00 0.00 1.71; H2 1.00 -0.45 1.73; H3 -0.05 1.09 1.61; C4 -1.02 -0.65 2.37; C5 -2.31 0.03 2.69; H6 -3.17 -0.61 2.44; H7 -2.42 1.00 2.19; H8 -2.37 0.19 3.78; C9 -0.91 -2.08 2.77; H10 -1.60 -2.69 2.16; H11 0.11 -2.47 2.66; H12 -1.24 -2.21 3.82; Si(s) -0.50 -0.35 -0.42; N(l) -3.31 2.47 0.33; N(l) 1.79 -2.44 0.38; N(l) 0.35 3.63 0.28"}, "notes": ["CH3C(CH2)CH3* is bound differently on the clean face (no bond to the slab), so the two faces' values are of unlike states."], "doubts": ["Some of these results are doubtful; see the notes after them."], "notes_on_the_results": {"doubts": ["CH3C(CH2)CH3*, with the layer, moves an atom of the slab by about 1.36 Å, so it doesn't simply lie on the face as that was cut."]}, "run_times": ["a search for a fragment's layers with the learned potential PET-MAD (100 atoms): 3,204 s on 16 vCPUs (AMD EPYC).", "anneals by molecular dynamics, and relaxations with a learned potential, and not DFT (92 atoms): 135 s on one shared H100.", "relaxations with a learned potential, and not DFT, 2 runs (92 to 104 atoms): 2 s each on one shared H100.", "rev-vdW-DF2 relaxation of a slab in our DFT code, 10 runs (92 to 104 atoms): 102 to 1,167 s each on 16 vCPUs (AMD EPYC, Intel Xeon).", "rev-vdW-DF2 single point on a slab in our DFT code, with a search for lower electronic states, 6 runs (92 to 104 atoms): 28 to 1,356 s each on 16 vCPUs (AMD EPYC, Intel Xeon).", "a search for a fragment's poses with the learned potential PET-MAD (84 atoms): 448 s on 16 vCPUs (AMD EPYC).", "a search for a fragment's poses among spectators with the learned potential PET-MAD (104 atoms): 1,123 s on 16 vCPUs (AMD EPYC).", "r²SCAN+rVV10 single point on a slab in our DFT code, with a search for lower electronic states, 3 runs (92 to 104 atoms): 445 to 498 s each on 16 vCPUs (Intel Xeon).", "optB88-vdW single point on a slab in our DFT code, with a search for lower electronic states, 3 runs (92 to 104 atoms): 55 to 196 s each on 16 vCPUs (AMD EPYC, Intel Xeon).", "RPBE single point on a slab in our DFT code, with a search for lower electronic states, 3 runs (92 to 104 atoms): 49 to 89 s each on 16 vCPUs (AMD EPYC).", "rev-vdW-DF2 force constants of an adsorbate by finite differences in our DFT code, 2 runs (104 atoms): 721 to 1,331 s each on 16 vCPUs (AMD EPYC, Intel Xeon)."]}